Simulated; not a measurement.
{"formula": "MoO3", "space_group": "Pc", "property": "large polarons", "method": {"name": "r²SCAN+rVV10, by Fröhlich's model and Feynman's solution of it, from the band masses, the Born charges and the vibrations at Γ, with the response to a field in r²SCAN", "program": "dft", "known_error": "In our tests on six simple semiconductors and halides, the electrons' coupling lay within 20% of the value that follows from measurements in five (listed by Devreese, arXiv:cond-mat/0004497) and was half of it in CuCl (whose measured phonon we took from memory), and holes, edges of d or f bands and compounds of Pb, Bi or Po weren't tested."}, "notes": ["Masses are in electron masses, at the polar phonons' energy from each band edge, and α is the Fröhlich coupling. The model leaves out short-range forces, which can trap a carrier whatever its α.", "Here k is in the reciprocal vectors of the cell that is given.", "The remaining notes are on the crystal's structure and ground state.", "The gap in r²SCAN+rVV10 is typically 20 to 30% too narrow, by our tests."], "caution": "The crystal's structure or ground state is in some doubt; see the notes after the results.", "values": {"electron_frohlich_coupling": null, "electron_polaron_binding_meV": null, "electron_polaron_mass_m_e": null, "hole_frohlich_coupling": 3.97, "hole_polaron_binding_meV": 302, "hole_polaron_mass_m_e": null, "mean_longitudinal_polar_phonon_meV": 72}, "structure": {"cell": {"a": 7.474, "b": 5.168, "c": 5.364, "beta": 90.73}, "sites": [["Mo", "2a", 0, 0.2684, 0], ["Mo", "2a", 0.4997, 0.2498, 0.0074], ["O", "2a", 0.0689, 0.452, 0.6666], ["O", "2a", -0.018, 0.0423, 0.2409], ["O", "2a", 0.2742, 0.1612, -0.0282], ["O", "2a", 0.5693, -0.0465, 0.7526], ["O", "2a", 0.4804, 0.548, 1.1624], ["O", "2a", 0.7732, 0.3379, 0.942]], "relaxed_in": "r²SCAN+rVV10", "starting_structure": "a calculated one from the Alexandria database"}, "ground_state": {"method": "r²SCAN+rVV10", "program": "dft", "energy_above_hull_meV_per_atom": 17, "magnetic_order": "none"}, "notes_on_the_results": {"notes": ["ε∞ is 5.48 and ε₀ is 21.2, and 1/ε∞ − 1/ε₀, as a mean over directions, is 0.134. The longitudinal polar modes that screen most lie between 14 and 119 meV. One mean stands for them only roughly.", "Electrons, at a point near k = (0.42, 0.34, 0.01): the conductivity mass is 2.1, and α uses ⟨√m⟩² = 2.5. Summed over the polar modes, α is 3.08, and with a mean phonon of 72 meV the length √(ħ/2mω) is 4.6 Å. The polaron is bound by 232 meV, and its mass is 5.0. With the band's anisotropy, the coupling adds to the polaron's mass, to first order, as α = 4.16 would in a round band. By direction and band, the masses run from about 0.77 to 11 or more, so one mass stands for them only roughly. So heavy a carrier, with so short a length, may really be a small polaron, which this model doesn't describe. The conductivity mass and the polaron's mass are unsure, since they depend on how the band is interpolated and averaged between the calculated directions. The band is no ellipsoid, and by a rough estimate its warping could change the polaron's mass by a tenth to a fifth. None of these numbers for the electrons counts as a value, since in r²SCAN+rVV10 another valley at a point near k = (0, 0.17, 0.14), or a flat stretch of the band, lies within 0.05 eV of their edge, and the model leaves that out.", "Holes, at Γ: the conductivity mass is 4.1, and α uses ⟨√m⟩² = 4.1. Summed over the polar modes, α is 3.97, and with a mean phonon of 72 meV the length √(ħ/2mω) is 3.6 Å. The polaron is bound by 302 meV, and its mass is 12. With the band's anisotropy, the coupling adds to the polaron's mass, to first order, as α = 4.63 would in a round band. By direction and band, the masses run from about 2.3 to 21 or more, so one mass stands for them only roughly. So heavy a carrier, with so short a length, may really be a small polaron, which this model doesn't describe. Many carriers would lie further from the edge than the band was followed, so the conductivity mass and the polaron's mass are rough. The band is no ellipsoid, and by a rough estimate its warping could change the polaron's mass by over a fifth. So the polaron's mass counts as no value. Another valley at a point near k = (0.01, 0.5, 0.46), 0.13 eV further from the gap, is left out.", "Each band within 0.12 eV of an edge is calculated out to 0.4 Å⁻¹ from it, and interpolated smoothly between the calculated directions. The conductivity mass is from the carriers' mean squared speed in those bands, by Boltzmann's weights. Their kT is set to two fifths of the phonons' energy, so that a parabolic band's current would be carried at that energy.", "For the coupling and the range of masses, a band is taken as a parabola in each direction, which understates α and the polaron's mass where it flattens further out. Where it doesn't reach the phonons' energy, the parabola is fitted where it comes nearest to that, and is rough. In the coupling, a split-off band counts by its Boltzmann factor at 300 K, or is left out if it's over 0.04 eV away and flat in some direction. A polaron's mass is the conductivity mass times the factor that Feynman's whole solution gives for the ellipsoid that best fits its band.", "The remaining notes are on the crystal's structure and ground state.", "The crystal's relaxation moved far from the starting structure.", "The crystal's strongest bonds, judged by their lengths, formed layers before its relaxation, and now form a three-dimensional network.", "The crystal lies 17 meV per atom above another structure of this formula, in space group P2_1/c."]}, "run_times": {"this_property": ["r²SCAN+rVV10 finite-difference Γ-point phonons with their ground state (16 atoms, 72 k-points): 2.9 min on 16 vCPUs (AMD EPYC).", "r²SCAN DFPT permittivity and Born charges with their ground state (16 atoms, 72 k-points, further k-points of its own for the field's response): 21 s on 16 vCPUs (AMD EPYC).", "r²SCAN+rVV10 single point with band energies, 3 runs (16 atoms, 48 k-points): from 8 s (bands at 30 k-points) to 31 s (bands at 393 k-points) on 16 vCPUs (AMD EPYC), summing to 56 s.", "r²SCAN+rVV10 single point with band energies, 5 runs (16 atoms, 48 k-points): from 11 s (bands at 1 k-point) to 24 s (bands at 25 k-points) on 4 vCPUs (Intel Xeon), summing to 73 s.", "r²SCAN+rVV10 single point with band energies (16 atoms, 48 k-points, bands at 169 k-points): 1.9 min on 4 vCPUs (Intel Xeon).", "Together these used 80 vCPU-minutes."]}}